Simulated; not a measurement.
{"formula": "KAuH3", "space_group": "I4/mmm", "property": "relaxed structure and formation energy", "method": {"name": "r²SCAN", "program": "dft", "known_error": "On compounds other than oxides and halides in our tests, it missed measured formation enthalpies by 0.06 eV per atom and volumes by 1.6% on average. Its competing phases and elements may have used any of our builds. Put on one zero, their energies agreed within 0.13 meV per atom in nine of ten, but about one magnetic run in fifty ended in another state."}, "notes": ["A learned potential took the relaxation's first steps, and DFT finished it. No distortion of lower symmetry was looked for, except any that an order of spins or orbitals brings, so the crystal may be unstable against one.", "The values with spin–orbit coupling rest on a further run, with no atom moved. All the others leave it out.", "The hull is built from a list of measured and predicted phases of these elements, in the same method. Most of those were relaxed by a learned potential and then loosely by DFT, which in a few left the potential's cell as it was.", "In our tests the cohesive energies of 22 transition metals missed by 0.4 eV per atom on average, and a compound carries its elements' errors in proportion.", "The formation energy leaves out zero-point energy, which matters with so much hydrogen.", "A label such as Au1 counts that element's sites, in the structure's order.", "The formation energy is relative to bcc K, fcc Au and H₂ molecules.", "Our list of phases has no other structure of this formula, so none was compared.", "The gap in r²SCAN is typically 20 to 30% too narrow, by our tests."], "values": {"formation_energy_eV_per_atom": -0.239, "energy_above_hull_meV_per_atom": 6, "cohesive_energy_eV_per_atom": 2.49, "band_gap_eV": 2.02, "gap_is_direct": false, "least_direct_gap_eV": 2.04, "density_g_per_cm3": 5.5, "volume_Å3_per_atom": 14.45, "magnetic_order": "none", "formation_energy_with_spin_orbit_eV_per_atom": -0.247, "band_gap_with_spin_orbit_eV": 1.97, "least_direct_gap_with_spin_orbit_eV": 2.0, "dimensions_of_bonding": 3, "is_polar": false, "nearest_neighbours_Å": {"Au–H": 1.65, "K–H": 2.96}, "neighbours": {"K": "12 H (4 at 2.96 and 8 at 2.98 Å) [distorted KH₁₂ cuboctahedron]", "Au1": "2 H at 1.66 Å (180° apart)", "Au2": "4 H at 1.65 Å [AuH₄ square]", "H1": "1 Au at 1.66 Å and 4 K at 2.96 Å", "H2": "1 Au at 1.65 Å and 4 K at 2.98 Å"}, "shortest_distances_of_other_pairs_Å": {"K–Au": 3.61}, "lowest_mixture_of_other_formulas": [{"formula": "KAuH2", "space_group": "P4/mbm", "share_of_atoms": 0.8, "formation_energy_eV_per_atom": -0.306, "structure_is_from": "our own calculations"}, {"formula": "H2", "share_of_atoms": 0.2}], "energy_above_that_mixture_meV_per_atom": 6}, "structure": {"cell": {"a": 5.848, "c": 8.449}, "sites": [["K", "4d", 0, 0.5, 0.25], ["Au", "2a", 0, 0, 0], ["Au", "2b", 0, 0, 0.5], ["H", "4e", 0, 0, 0.1961], ["H", "8h", 0.3, 0.3, 0]], "relaxed_in": "r²SCAN", "before_relaxation": {"source": "a calculated one, made by putting other elements into a structure from the Materials Project or the Crystallography Open Database and relaxing it with the learned potential PET-OMat", "space_group": "I4/mmm", "cell": {"a": 5.902, "c": 8.671}, "sites": [["K", "4d", 0, 0.5, 0.25], ["Au", "2a", 0, 0, 0], ["Au", "2b", 0, 0, 0.5], ["H", "4e", 0, 0, 0.1925], ["H", "8h", 0.3004, 0.3004, 0]]}}, "notes_on_the_results": {"notes": ["The relaxed crystal is itself among the listed phases, one from OQMD.", "No moments survive from a start with parallel spins.", "The band gap is indirect, from a point near k = (0.43, 0, 0.02) to a point near k = (0.49, 0, 0.08). At their nearest, the two edges' k-points lie 0.08 Å⁻¹ apart. The least direct gap lies at a point near k = (0.46, 0, 0.04). Here k is in the reciprocal axes of the conventional cell."]}, "run_times": {"relaxation_and_ground_state": ["r²SCAN single point, 3 runs (10 atoms): from 4 s (75 k-points) to 7 s (7×7×7 k-mesh) on 4 vCPUs (Intel Xeon), summing to 16 s.", "r²SCAN relaxation (10 atoms, 75 k-points, 6 steps): 6 s on 4 vCPUs (Intel Xeon).", "r²SCAN single point with band energies, 4 runs (10 atoms, 75 k-points): from 4 s (bands at 18 k-points) to 9 s (bands at 60 k-points) on 4 vCPUs (Intel Xeon), summing to 22 s.", "r²SCAN+SOC single point with band energies (10 atoms, 75 k-points, bands at 11 k-points): 9 s on 4 vCPUs (Intel Xeon).", "Together these used 3.5 vCPU-minutes."]}}